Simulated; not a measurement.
{"formula": "Fe5Rh4Pd", "space_group": "P4/mmm", "property": "magnetocrystalline anisotropy and orbital moments", "method": {"name": "r²SCAN with spin–orbit coupling, in the projected form, by second variation, summed by tetrahedra", "program": "dft", "known_error": "On 20 ferromagnetic metals in our tests, given their measured structures and orders, it had the measured easy direction for 16 and the anisotropy constant within a factor of two for 10, but another order can reverse its sign. r²SCAN has no unique form for spins that can tilt. On 60 random magnets with small cells, in the DFT code but with smearing, older PAW data and coarser k-meshes, the spin–orbit part in its multicollinear form, which we trust less, differed from the projected form's by a median of 21%, and had the other sign for 6. In the projected form, second variation came within 10% of self-consistent runs for 56 of the 58 of those that had both."}, "notes": ["These values belong to the calculated collinear order, which may well not be the real one, and another order would have others.", "The anisotropy is for 0 K, and includes the dipolar energy. We haven't tested the orbital moments against measurements.", "An element's sites are numbered as they come in the structure.", "The remaining notes are on the crystal's structure and ground state.", "r²SCAN puts the magnetic metals Cr, Fe and Co too low in energy beside many of their compounds, so one that has been made can seem unstable, most of all where that element is among its competing phases.", "r²SCAN can give a metal moments that are too large, or that the real one lacks, and can choose the wrong order."], "caution": "Some of these results are doubtful; see the notes after them.", "structure": {"cell": {"a": 3.002, "c": 14.984}, "sites": [["Fe", "1a", 0, 0, 0], ["Fe", "2g", 0, 0, 0.1988], ["Fe", "2g", 0, 0, 0.3968], ["Rh", "2h", 0.5, 0.5, 0.0996], ["Rh", "2h", 0.5, 0.5, 0.299], ["Pd", "1d", 0.5, 0.5, 0.5]], "relaxed_in": "r²SCAN", "starting_structure": "a calculated one from the Alexandria database"}, "values": {"anisotropy_constant_MJ_per_m3": 0.064, "anisotropy_energy_meV_per_magnetic_atom": 0.011, "easy_axis": "c", "direction_is_clear_of_the_k_point_error": false, "spin_magnetisation_T": 1.82, "orbital_moments_μB": {"spins along c": {"Fe1": 0.071, "Fe2": 0.073, "Fe3": 0.065, "Rh1": 0.066, "Rh2": 0.064, "Pd": 0.03}, "spins along a": {"Fe1": 0.072, "Fe2": 0.074, "Fe3": 0.065, "Rh1": 0.066, "Rh2": 0.066, "Pd": 0.034}}}, "ground_state": {"method": "r²SCAN", "program": "dft", "energy_above_hull_meV_per_atom": 34, "magnetic_order": "ferromagnetic", "kind_of_order_is_decided_in_this_method": false}, "notes_on_the_results": {"notes": ["Spin–orbit coupling is added to the collinear state by second variation. In r²SCAN the spin moments within atomic spheres are Fe1 3.43, Fe2 3.44, Fe3 3.37, Rh1 1.10, Rh2 1.09, Pd 0.32 μB. The magnetic atoms are taken to be those of Fe1, Fe2 and Fe3.", "The easy axis comes out as c. Spins at right angles to it, along a, cost 0.0108 meV per magnetic atom more, so K = 0.064 MJ/m³, to within about 0.052 from the k-points and how they are summed. K is too near its error, so which direction is easier isn't settled.", "In meV per magnetic atom, the energy along a less that along c is made of +0.0091 from spin–orbit coupling in second variation with smearing, +0.0038 from removing the smearing and −0.0021 from the dipolar fields between the atoms (without a sample's shape). Half the change in each element's spin–orbit energy is Fe −0.0021, Rh −0.0031, Pd +0.0137. That splits what two elements cause together equally between them, and would add up to the first part if second order were exact.", "Orbital moments are means over a site's atoms, projected on orthogonalised (Löwdin) atomic orbitals, in second variation, and positive where parallel to the atom's spin.", "The anisotropy field 2|K|/M would be 0.088 T and the hardness 0.16, but no field, magnetic hardness or energy product is given as a value, since K's sign isn't settled.", "The dipolar part is summed over the spin density of the run without spin–orbit coupling. It leaves out each atom's field on itself, taking an atom to be all the points that lie nearest to it. With touching spheres as the atoms, it would be −0.0019 meV per magnetic atom, in place of −0.0021.", "In its projected form, r²SCAN sees the spin density only along the direction that is being tested, so a tilt of the spins away from that direction has no exchange field.", "The finest k-mesh has 2,304 points. The directions' energies are summed on it by tetrahedra, which have no smearing but converge more slowly with the k-mesh. The density, the spin and orbital moments and the elements' shares have a Gaussian smearing of 0.1 eV. The PAW data and the cutoff, of 561 eV, are the defaults of the DFT code.", "The remaining notes are on the crystal's structure and ground state.", "The crystal's relaxation moved far from the starting structure.", "The magnetic order is undecided, since the lowest states are too close to rank with confidence.", "The ground state leaves out spin–orbit coupling, which is strong on Rh, and can change or remove the moments, and with them the order and any gap."]}, "run_times": {"this_property": ["r²SCAN single point (10 atoms, 288 k-points, spin-polarised): 30 s on 4 vCPUs (Intel Xeon).", "NumPy and SciPy, dipolar sum over the spin density: 6 s on 4 vCPUs (Intel Xeon).", "r²SCAN single point with force-theorem magnetic anisotropy, continued from the converged state (10 atoms, 288 k-points, 2,304-point k-mesh for the non-self-consistent bands, spin-polarised): 3.3 min on 4 vCPUs (Intel Xeon).", "Together these used 16 vCPU-minutes."]}}